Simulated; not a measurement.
{"formula": "Ca2Pd5SnGe2", "space_group": "P4/mbm", "property": "Mössbauer parameters", "of": {"nucleus": "119Sn"}, "method": {"name": "r²SCAN", "program": "dft", "known_error": "In our tests its isomer shifts missed 27 measured ones by 0.12 mm/s on average, and its splittings were typically a quarter off, and too large for tin(II)."}, "notes": ["The parameters are for atoms at rest. Velocities are for the γ ray of 23.87 keV. The splitting has the sign of eQVzz, for the excited level's tabulated quadrupole moment Q of −132 mb (Stone, IAEA, INDC(NDS)-0833, 2021).", "The isomer shift is against CaSnO₃ or SnO₂, from the density at the nucleus by a straight line that is fitted to the measured shifts of 27 sites. How well it ranks similar crystals hasn't been tested.", "Spin–orbit coupling is left out, which can move the gradients at and beside Sn. In our tests it moved some heavy elements' by next to nothing, and Bi's in Bi₂Se₃ by over half."], "values": {"sites": {"Sn": {"isomer_shift_mm_per_s": 1.65, "quadrupole_splitting_mm_per_s": -0.41, "Vzz_1e21_V_per_m2": 4.98, "asymmetry": 0, "Vzz_axis": "along c"}}}, "structure": {"cell": {"a": 10.254, "c": 3.51}, "sites": [["Ca", "4g", 0.1744, 0.6744, 0], ["Pd", "2c", 0, 0.5, 0.5], ["Pd", "8j", 0.0615, 0.2052, 0.5], ["Sn", "2a", 0, 0, 0], ["Ge", "4g", 0.375, 0.875, 0]], "relaxed_in": "r²SCAN", "starting_structure": "a calculated one from the Alexandria database"}, "ground_state": {"method": "r²SCAN", "program": "dft", "energy_above_hull_meV_per_atom": 80, "magnetic_order": "none"}, "notes_on_the_results": {"notes": ["By Löwdin's projections, Sn's valence shell holds 1.38 s and 2.82 p electrons, of which the p orbital along the axis of Vzz holds 0.86 electrons, and the two across it 0.98 each on average. These counts move charge from anions to cations, so they compare only between sites with like neighbours, and to about 0.03 electron. In our tests an imbalance of under 0.2 electron followed the gradient poorly. In a few test crystals an s electron was worth about +3.6 mm/s of shift, and a p electron −0.4."]}, "run_times": {"this_property": ["r²SCAN single point with electric field gradients, 2 runs (20 atoms): 20 s (252 k-points) and 30 s (500 k-points) on 16 vCPUs (Intel Xeon).", "r²SCAN single point (20 atoms, 252 k-points): 32 s on 16 vCPUs (Intel Xeon).", "Together these used 22 vCPU-minutes."]}}